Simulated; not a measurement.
{"formula": "La2Pt4GaAl", "space_group": "P-3m1", "property": "relaxed structure and formation energy", "method": {"name": "r²SCAN", "program": "our DFT code", "known_error": "On alloys and other crystals with few anions or none in our tests, it missed measured formation enthalpies by 0.05 eV per atom and volumes by 1.5% on average. Its competing phases and elements may have used any of our builds. Put on one zero, their energies agreed within 0.13 meV per atom in nine of ten, but about one magnetic run in fifty ended in another state."}, "notes": ["A learned potential took the relaxation's first steps, and DFT finished it. No distortion of lower symmetry was looked for, except any that an order of spins or orbitals brings, so the crystal may be unstable against one.", "The values with spin–orbit coupling rest on a further run, with no atom moved. All the others leave it out. In our tests on six compounds, our DFT code and VASP differed by 0.01 eV per atom on average in the coupling's effect on the formation energy.", "The hull is built from a list of measured and predicted phases of these elements, in the same method. Most of those were relaxed by a learned potential and then loosely by DFT, which in a few left the potential's cell as it was.", "In our tests the cohesive energies of 22 transition metals missed by 0.4 eV per atom on average, and a compound carries its elements' errors in proportion.", "The states at the Fermi level are averaged over about 0.1 eV.", "A label such as Pt1 counts that element's sites, in the structure's order.", "The formation energy is relative to double hcp La, fcc Pt, α-Ga and fcc Al.", "Our list of phases has no other structure of this formula, so none was compared."], "values": {"formation_energy_eV_per_atom": -1.134, "energy_above_hull_meV_per_atom": 41, "cohesive_energy_eV_per_atom": 5.76, "band_gap_eV": 0.0, "states_at_fermi_level_per_eV_per_atom": 0.44, "unenhanced_sommerfeld_coefficient_mJ_per_K2_per_mol_of_atoms": 1.04, "density_g_per_cm3": 11.53, "volume_Å3_per_atom": 20.79, "magnetic_order": "none", "formation_energy_with_spin_orbit_eV_per_atom": -1.102, "band_gap_with_spin_orbit_eV": 0.0, "states_at_fermi_level_with_spin_orbit_per_eV_per_atom": 0.43, "dimensions_of_bonding": 3, "is_polar": false, "nearest_neighbours_Å": {"Pt–Al": 2.61, "Pt–Ga": 2.61, "La–Pt": 3.12}, "neighbours": {"La": "8 Pt at 3.12 to 3.17 Å, 3 Ga at 3.55 Å and 3 Al at 3.57 Å", "Pt1": "3 Al at 2.61 Å, 3 Pt at 2.84 Å and 4 La (3 at 3.14 and 1 at 3.17 Å)", "Pt2": "3 Ga at 2.61 Å, 3 Pt at 2.85 Å and 4 La (3 at 3.12 and 1 at 3.15 Å)", "Ga": "6 Pt at 2.61 Å and 6 La at 3.55 Å [distorted icosahedron]", "Al": "6 Pt at 2.61 Å and 6 La at 3.57 Å [distorted icosahedron]"}, "lowest_mixture_of_other_formulas": [{"formula": "LaPt2Al", "space_group": "Pnma", "share_of_atoms": 0.5, "formation_energy_eV_per_atom": -1.23, "structure_is_from": "OQMD"}, {"formula": "LaPt2Ga", "space_group": "Pnma", "share_of_atoms": 0.5, "formation_energy_eV_per_atom": -1.121, "structure_is_from": "Alexandria"}], "energy_above_that_mixture_meV_per_atom": 41}, "structure": {"cell": {"a": 4.377, "c": 10.027}, "sites": [["La", "2d", "1/3", "2/3", 0.2484], ["Pt", "2d", "1/3", "2/3", 0.565], ["Pt", "2d", "1/3", "2/3", 0.9338], ["Ga", "1a", 0, 0, 0], ["Al", "1b", 0, 0, 0.5]], "relaxed_in": "r²SCAN", "before_relaxation": {"source": "a calculated one from the Open Quantum Materials Database", "space_group": "P-3m1", "cell": {"a": 4.412, "c": 9.929}, "sites": [["La", "2d", "1/3", "2/3", 0.2487], ["Pt", "2d", "1/3", "2/3", 0.5678], ["Pt", "2d", "1/3", "2/3", 0.9305], ["Ga", "1a", 0, 0, 0], ["Al", "1b", 0, 0, 0.5]]}}, "notes_on_the_results": {"notes": ["No lower state came from starting with parallel or opposed spins."]}, "run_times": {"relaxation_and_ground_state": ["The learned potential PET-MAD, first guess at the structure, which DFT may not use (8 atoms): 8 s on 4 vCPUs (AMD EPYC).", "Our DFT code, r²SCAN single point, 8 runs (8 atoms): from 9 s (243 k-points, light settings) to 24 s (243 k-points, spin-polarised, light settings) on 4 vCPUs (AMD EPYC), summing to 2.0 min.", "Our DFT code, r²SCAN single point, 4 runs (16 atoms, 128 k-points, spin-polarised, light settings): 9 to 15 s each on 16 vCPUs (AMD EPYC), summing to 46 s.", "Our DFT code, r²SCAN relaxation (8 atoms, 243 k-points, 5 steps): 16 s on 4 vCPUs (AMD EPYC).", "Our DFT code, r²SCAN relaxation (8 atoms, 605 k-points, 5 steps): 14 s on 16 vCPUs (AMD EPYC).", "Our DFT code, r²SCAN single point with band energies (8 atoms, 324 k-points, bands at 191 k-points): 8 s on 16 vCPUs (AMD EPYC).", "Our DFT code, r²SCAN single point with density of states (8 atoms, 144 k-points, 1,152-point k-mesh for the density of states): 22 s on 4 vCPUs (AMD EPYC).", "Our DFT code, r²SCAN+SOC single point with density of states (8 atoms, 144 k-points, 1,152-point k-mesh for the density of states): 19 s on 16 vCPUs (AMD EPYC).", "Together these used 34 vCPU-minutes."]}}